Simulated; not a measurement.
{"formula": "La2AuSe", "space_group": "Cmcm", "property": "relaxed structure and formation energy", "method": {"name": "r²SCAN+rVV10", "program": "our DFT code"}, "notes": ["A learned potential took the relaxation's first steps, and DFT finished it. No distortion of lower symmetry was looked for, except any that an order of spins or orbitals brings, so the crystal may be unstable against one.", "The values with spin–orbit coupling rest on a further run, with no atom moved. All the others leave it out. In our tests on six compounds, our DFT code and VASP differed by 0.01 eV per atom on average in the coupling's effect on the formation energy.", "The hull is built from a list of measured and predicted phases of these elements, in the same method. Most of those were relaxed by a learned potential and then loosely by DFT, which in a few left the potential's cell as it was.", "In our tests the cohesive energies of 22 transition metals missed by 0.4 eV per atom on average, and a compound carries its elements' errors in proportion.", "The states at the Fermi level are averaged over about 0.1 eV.", "A label such as La1 counts that element's sites, in the structure's order.", "The formation energy is relative to double hcp La, fcc Au and trigonal Se.", "Our list of phases has no other structure of this formula, so none was compared."], "values": {"formation_energy_eV_per_atom": -1.533, "energy_above_hull_meV_per_atom": 39, "cohesive_energy_eV_per_atom": 5.28, "band_gap_eV": 0.0, "states_at_fermi_level_per_eV_per_atom": 0.58, "unenhanced_sommerfeld_coefficient_mJ_per_K2_per_mol_of_atoms": 1.36, "density_g_per_cm3": 8.2, "volume_Å3_per_atom": 28.02, "magnetic_order": "none", "formation_energy_with_spin_orbit_eV_per_atom": -1.547, "band_gap_with_spin_orbit_eV": 0.0, "states_at_fermi_level_with_spin_orbit_per_eV_per_atom": 0.57, "dimensions_of_bonding": 3, "is_polar": false, "nearest_neighbours_Å": {"La–Se": 3.02, "La–Au": 3.09}, "neighbours": {"La1": "1 Se at 3.02 Å, 6 Au (4 at 3.09 and 2 at 3.37 Å) and 2 La at 3.91 Å", "La2": "5 Se (1 at 3.02 and 4 at 3.05 Å) and 1 Au at 3.43 Å", "Au": "7 La (4 at 3.09, 2 at 3.37 and 1 at 3.43 Å) and 2 Au at 3.10 Å", "Se": "6 La (2 at 3.02 and 4 at 3.05 Å) [SeLa₆ octahedron, angles 85 to 95°]"}, "lowest_mixture_of_other_formulas": [{"formula": "LaAu", "space_group": "Cmcm", "share_of_atoms": 0.5, "formation_energy_eV_per_atom": -0.87, "structure_is_from": "the Materials Project"}, {"formula": "LaSe", "space_group": "Fm-3m", "share_of_atoms": 0.5, "formation_energy_eV_per_atom": -2.274, "structure_is_from": "the Materials Project"}], "energy_above_that_mixture_meV_per_atom": 39}, "structure": {"cell": {"a": 4.112, "b": 24.3, "c": 4.486}, "sites": [["La", "4c", 0, 0.0659, 0.25], ["La", "4c", 0, 0.3146, 0.25], ["Au", "4c", 0, 0.456, 0.25], ["Se", "4c", 0, 0.1902, 0.25]], "relaxed_in": "r²SCAN+rVV10", "before_relaxation": {"source": "a calculated one from the Alexandria database", "space_group": "Cmcm", "cell": {"a": 4.153, "b": 24.47, "c": 4.492}, "sites": [["La", "4c", 0, 0.0669, 0.25], ["La", "4c", 0, 0.3139, 0.25], ["Au", "4c", 0, 0.4559, 0.25], ["Se", "4c", 0, 0.1902, 0.25]]}}, "notes_on_the_results": {"notes": ["Through its 1 Se, La1 shares corners with 5 La (La–Se–La 88 to 180°). Through its 5 Se, La2 shares edges with 8 La, and corners with 9 La (La–Se–La 88 to 180°). That count leaves out Au.", "No lower state came from starting with parallel or opposed spins."], "on_the_method": {"known_error": "On compounds with a large volume per atom in our tests, it missed measured formation enthalpies by 0.06 eV per atom and volumes by 1.7% on average. Its competing phases and elements may have used any of our builds. Put on one zero, their energies agreed within 0.13 meV per atom in nine of ten, but about one magnetic run in fifty ended in another state."}}, "run_times": {"relaxation_and_ground_state": ["The learned potential PET-MAD, first guess at the structure, which DFT may not use (8 atoms): 12 s on 4 vCPUs (AMD EPYC).", "Our DFT code, r²SCAN+rVV10 single point, 9 runs (8 atoms): from 12 s (160 k-points, light settings) to 34 s (160 k-points, spin-polarised, light settings) on 4 vCPUs (AMD EPYC), summing to 3.5 min.", "Our DFT code, r²SCAN+rVV10 single point, 3 runs: from 13 s (8 atoms, 480 k-points) to 40 s (16 atoms, 144 k-points, spin-polarised, light settings) on 16 vCPUs (AMD EPYC), summing to 70 s.", "Our DFT code, r²SCAN+rVV10 relaxation (8 atoms, 243 k-points, 5 steps): 12 s on 16 vCPUs (AMD EPYC).", "Our DFT code, r²SCAN+rVV10 single point with band energies (8 atoms, 200 k-points, bands at 236 k-points): 19 s on 16 vCPUs (AMD EPYC).", "Our DFT code, r²SCAN+rVV10 single point with density of states (8 atoms, 100 k-points, 800-point k-mesh for the density of states): 10 s on 16 vCPUs (AMD EPYC).", "Our DFT code, r²SCAN+rVV10+SOC single point with density of states (8 atoms, 100 k-points, 800-point k-mesh for the density of states): 33 s on 16 vCPUs (AMD EPYC).", "Together these used 53 vCPU-minutes."]}}